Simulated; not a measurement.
{"what": "The least recoil energy that knocks O off a surface, as in sputtering and in the ion step of plasma atomic layer etching", "surface": "a rearranged form of fluorinated wurtzite ZnO(10-10), with F", "kick": "It's given to the O atom, 50° from the outward normal, towards one azimuth that was drawn at random from those with no atom straight ahead.", "series": "Other records change the material, its ending, the modifier, its coverage, the kicked atoms or the angle.", "method": "Born–Oppenheimer molecular dynamics in plane-wave PAW DFT, with r²SCAN in VASP, a cutoff of 400 eV and no dipole correction. It has Γ alone, Gaussian smearing of 0.08 eV, whose free energy it follows, and the PAW files F, O and Zn.", "search": "The kicked atoms are given one common velocity, and the rest start still, at 0 K. Velocity Verlet moves them on VASP's forces, with no thermostat and a time step that keeps each move under about 0.1 Å. As bonds stretch, the electrons are solved again from spin-polarised starts, and a lower state is taken. A trial near the threshold then goes back to about where that state became the lower. The energy that it still gains is added to the outward motion of the kicked atoms and their ligands. A trial ends once the leading atom has turned back, or has come clear, with whatever it carries, by 2.5 Å more than the covalent radii's sum and at least 4 Å, or by 0.8 Å less once it's over the whole slab and pulled by under 0.2 eV/Å. One that does neither in 1.6 ps or 700 steps, or that nears the slab's next image, counts as not leaving. One that is clear counts as leaving if it has energy to spare. That is its kinetic energy along the normal, less the binding that remains and the numerical drift of the total energy, of which a hot molecule, or one with atoms that weren't kicked, is charged only its rise's share. The binding comes from the slab and the fragment calculated apart, each neutral and as it stands. Kicks are tried until one that takes it off and one that doesn't lie within 6%. That assumes that a stronger kick never does less, which can fail where the atom runs into others or can take them with it. Where that seemed likely, a weaker kick was tried too.", "limits": "This is one site and one direction, and counts only the first flight. What leaves is taken to be neutral, and the electrons stay in their lowest state that was found. Their total spin is free to change, which a real flight may be too quick for, and would then cost more. There are no vibrations, which would spread the threshold, and no spin–orbit coupling, which would lower it for a heavy open-shell atom. It isn't the ion energy at which sputtering begins, since an ion passes on only part of its energy, and that has to be turned outwards.", "check_against_measurements": "Three thresholds in r²SCAN were checked against electron-beam damage. A threshold's largest part is the energy to free an atom, which was checked by 24 elements' cohesive energies, without zero-point or spin–orbit terms. In r²SCAN those are a mean of 0.36 eV (6%) off, and the differences between elements 0.51 eV (25%), of which 94% have the right sign. The three thresholds meet the marks that were set beforehand, and those differences miss theirs, of 20%. Neither check has a surface of this sort, so it's unchecked.", "slab": "Zn₆₄F₃₂O₄₈, over 134 Å². The slab was cut from the bulk crystal, with 4 bilayers, of which the lowest 2 are held. Some of the top layer's O were each exchanged for two F, at places that were sought with the learned potential PET-MAD and ranked in r²SCAN+rVV10. That layer is an oxyfluoride, with about a quarter of the F below the surface. Its back has the same ending, which is held too. All that, and any count in its name, describes the surface as it was first made. A further search with nothing added, on learned potentials and then in DFT, found a rearranged form, which is the start here. Its energy against the first, in eV a cell, is -0.33 in r²SCAN+rVV10, +0.17 in RPBE and -0.14 in rev-vdW-DF2. Back bonds broken: 8 Zn–F and 6 Zn–O. New ones: 7 Zn–O and 8 Zn–F. A real surface needn't have this form. Its lattice is r²SCAN+rVV10's, from our DFT code. Its free atoms were relaxed in r²SCAN in VASP, to a largest force of 0.04 eV/Å.", "threshold_in_r²SCAN": {"eV": 7.82, "between_eV": [7.807, 8.236], "found": "where the spare energy vanishes, by interpolation", "the_O_leaves_just_above_it_as": "O", "ratio_to_the_frozen_removal_energy": 1.17, "note": "After a kick of 7.807 eV, O comes clear, but too slowly along the normal to get away. It then still has 0.6 eV of sideways motion, and wasn't followed further, so it might bounce off, and a kick under this threshold remove it in the end."}, "the_kicked_atoms": {"about": "In r²SCAN, before the kick. Bonds are judged by distance, up to 1.25 times the covalent radii's sum, but none is counted between a compound's cations, and only one for an H on a non-metal. Bader's charges scatter by about 0.1 e between like atoms.", "kicked_mass_Da": 16.0, "depth_of_the_O_under_the_highest_atom_Å": 1.73, "bonds_to_the_rest_Å": {"O–Zn": [1.85, 1.89, 1.93]}, "Bader_charges_e": {"the_kicked_O": -1.2, "mean_of_the_atoms_that_hold_it": {"Zn": 1.35}}, "the_slab's_gap_on_these_k_points_eV": 1.81}, "frozen_removal_energy": {"about": "The energy to take the kicked atoms far away with every atom frozen, theirs and the slab's, as single points on the r²SCAN structure. The slab and the free atoms are each neutral, and each the lowest that a few starting spins led to. The other methods start from r²SCAN's electronic states, and only rVV10 has long-range dispersion. Nothing relaxes, so it's more than a desorption energy.", "eV": {"r²SCAN": 6.69, "r²SCAN+rVV10": 6.77, "PBEsol": 6.89, "RPBE": 5.89, "HSE06": 6.41}, "the_methods": "agree that it costs energy", "spread_eV": 0.99, "spread_%_of_r²SCAN's": 14.8, "moments_in_r²SCAN_μB": {"free O": 2, "the slab that is left": 0.0}}, "trials_in_r²SCAN": [{"kick_eV": 7.807, "outcome": "O comes clear, but would fall back", "after_fs": 213, "steps_calculated": 90, "highest_rise_Å": 4.18, "kinetic_energy_along_the_normal_eV": 0.09, "binding_that_remains_eV": 0.03, "spare_eV": 0.0, "gained_by_changes_of_spin_state_eV": 0.04, "drift_of_the_total_energy_%_of_the_kick": 0.8}, {"kick_eV": 8.236, "outcome": "O leaves", "after_fs": 90, "steps_calculated": 54, "highest_rise_Å": 3.14, "kinetic_energy_along_the_normal_eV": 0.4, "binding_that_remains_eV": 0.08, "spare_eV": 0.23, "gained_by_changes_of_spin_state_eV": 0.19, "drift_of_the_total_energy_%_of_the_kick": 1.1}, {"kick_eV": 9.03, "outcome": "O leaves", "after_fs": 74, "steps_calculated": 56, "highest_rise_Å": 3.24, "kinetic_energy_along_the_normal_eV": 0.85, "binding_that_remains_eV": 0.07, "spare_eV": 0.71, "gained_by_changes_of_spin_state_eV": 0.36, "drift_of_the_total_energy_%_of_the_kick": 0.7}, {"kick_eV": 15.05, "outcome": "O leaves", "after_fs": 43, "steps_calculated": 55, "highest_rise_Å": 3.23, "kinetic_energy_along_the_normal_eV": 3.89, "binding_that_remains_eV": 0.07, "spare_eV": 3.76, "gained_by_changes_of_spin_state_eV": 0.08, "drift_of_the_total_energy_%_of_the_kick": 0.5}], "least_energy_of_a_particle_that_could_give_the_kick": {"about": "By the kinematics of one elastic head-on collision, from the r²SCAN threshold. They hold only for one direct hit from behind the atom, as by an electron that has crossed a thin foil, and aren't thresholds for a plasma's ions.", "an_ion_eV": {"He": 12.2, "Ne": 7.92, "Ar": 9.57, "Kr": 14.5, "Xe": 20.2}, "an_electron_keV": 54.1}, "tests_of_the_method": {"The frozen removal energy in r²SCAN on a shifted 2×2 mesh": {"eV": 6.85, "difference_eV": 0.16, "difference_%": 2.3}}, "structure": {"about": "In Å, with atoms counted from 0.", "cell": [[12.903, 0.0, 0.0], [0.0, 10.392, 0.0], [0.0, 0.0, 26.8]], "symbols": ["F", "F", "F", "F", "F", "F", "F", "F", "Zn", "Zn", "Zn", "Zn", "Zn", "Zn", "Zn", "Zn", "O", "O", "O", "O", "F", "F", "F", "F", "O", "O", "O", "O", "Zn", "Zn", "Zn", "Zn", "Zn", "Zn", "Zn", "Zn", "F", "F", "F", "F", "Zn", "Zn", "Zn", "Zn", "O", "O", "O", "O", "O", "O", "O", "O", "Zn", "Zn", "Zn", "Zn", "Zn", "Zn", "Zn", "Zn", "Zn", "Zn", "Zn", "Zn", "O", "O", "O", "O", "O", "O", "O", "O", "O", "O", "O", "O", "O", "O", "O", "O", "Zn", "Zn", "Zn", "Zn", "Zn", "Zn", "Zn", "Zn", "Zn", "Zn", "Zn", "Zn", "O", "O", "O", "O", "O", "O", "O", "O", "Zn", "Zn", "Zn", "Zn", "F", "F", "F", "Zn", "Zn", "Zn", "Zn", "Zn", "Zn", "Zn", "Zn", "O", "O", "Zn", "Zn", "Zn", "Zn", "Zn", "Zn", "Zn", "Zn", "O", "F", "F", "F", "F", "F", "F", "O", "F", "O", "F", "O", "F", "F", "F", "O", "F", "F", "O"], "positions": [[0.228, 5.084, 2.0], [0.231, 10.291, 2.0], [6.679, 10.28, 2.001], [6.679, 5.086, 2.002], [3.348, 4.795, 2.56], [3.35, 9.99, 2.565], [9.8, 4.792, 2.568], [9.803, 9.985, 2.575], [11.598, 0.092, 3.164], [5.142, 5.278, 3.165], [5.143, 0.086, 3.165], [11.596, 5.282, 3.166], [1.609, 5.006, 3.352], [1.609, 10.204, 3.354], [8.059, 5.004, 3.354], [8.057, 10.197, 3.355], [4.894, 1.881, 3.752], [11.345, 1.885, 3.753], [4.891, 7.072, 3.755], [11.343, 7.074, 3.755], [8.106, 1.809, 3.923], [8.105, 7.008, 3.924], [1.655, 7.01, 3.924], [1.657, 1.815, 3.924], [0.065, 9.74, 4.562], [6.515, 4.541, 4.564], [6.512, 9.736, 4.564], [0.067, 4.546, 4.565], [12.815, 7.821, 4.645], [6.362, 7.818, 4.645], [6.365, 2.623, 4.646], [12.816, 2.628, 4.646], [3.392, 7.582, 4.68], [9.842, 7.583, 4.68], [9.843, 2.387, 4.68], [3.394, 2.386, 4.68], [2.96, 4.326, 4.984], [2.952, 9.521, 4.988], [9.396, 4.321, 4.989], [9.393, 9.515, 4.994], [0.011, 10.362, 6.412], [6.464, 5.165, 6.413], [6.462, 10.361, 6.413], [0.012, 5.168, 6.414], [0.014, 1.943, 6.505], [0.015, 7.14, 6.506], [6.466, 7.138, 6.506], [6.466, 1.941, 6.506], [9.68, 1.92, 6.573], [3.229, 1.921, 6.574], [3.228, 7.118, 6.574], [9.68, 7.115, 6.574], [3.212, 5.186, 6.766], [9.664, 5.185, 6.766], [3.213, 10.382, 6.767], [9.664, 10.382, 6.767], [1.595, 2.583, 7.441], [8.047, 7.78, 7.441], [8.046, 2.583, 7.441], [1.595, 7.781, 7.441], [11.326, 7.766, 7.447], [4.876, 7.765, 7.447], [4.875, 2.57, 7.447], [11.327, 2.569, 7.447], [11.336, 4.541, 7.481], [11.336, 9.738, 7.481], [4.884, 4.542, 7.481], [4.884, 9.737, 7.481], [1.552, 4.545, 7.519], [1.551, 9.742, 7.519], [8.002, 4.544, 7.52], [8.002, 9.741, 7.52], [8.008, 1.959, 9.364], [8.039, 7.165, 9.313], [1.623, 7.173, 9.37], [1.573, 1.948, 9.325], [4.833, 7.181, 9.369], [4.801, 1.895, 9.289], [11.303, 7.165, 9.316], [11.339, 1.948, 9.303], [11.297, 10.384, 9.358], [4.845, 10.299, 9.396], [11.309, 5.191, 9.338], [4.916, 5.208, 9.359], [1.61, 5.198, 9.371], [8.04, 5.191, 9.406], [7.971, 10.375, 9.393], [1.602, 10.371, 9.398], [9.668, 7.86, 10.129], [3.227, 7.73, 10.398], [9.679, 2.581, 10.117], [3.215, 2.616, 10.139], [9.698, 4.523, 10.24], [3.25, 4.572, 10.286], [3.206, 9.713, 10.325], [9.653, 9.807, 10.306], [6.437, 9.776, 10.42], [0.008, 4.47, 10.222], [6.452, 4.491, 10.318], [-0.023, 9.773, 10.357], [0.0, 2.496, 10.408], [6.466, 7.787, 10.373], [6.371, 2.56, 10.279], [-0.008, 7.793, 10.314], [9.629, 6.955, 11.88], [10.309, 1.947, 11.898], [2.822, 1.758, 11.928], [3.426, 10.256, 12.199], [9.684, 4.893, 12.175], [9.577, 10.438, 12.183], [3.419, 5.194, 12.159], [12.801, 0.087, 12.172], [6.444, -0.052, 12.373], [6.452, 5.029, 12.273], [12.879, 5.116, 12.012], [0.045, 2.0, 12.331], [-0.064, 7.07, 12.108], [7.99, 7.27, 13.503], [8.162, 2.787, 13.881], [1.507, 7.582, 13.177], [1.525, 2.472, 13.553], [11.564, 2.881, 13.633], [5.056, 7.717, 13.25], [4.854, 2.762, 13.759], [11.485, 6.854, 13.645], [6.536, 6.995, 12.115], [5.521, 1.858, 11.975], [6.4, 7.35, 14.666], [6.486, 2.164, 14.6], [7.961, 1.284, 12.43], [9.91, 2.291, 14.488], [8.158, 9.241, 12.957], [11.355, 4.801, 13.143], [11.207, 9.734, 12.991], [4.881, 9.634, 13.163], [3.181, 2.124, 14.456], [3.221, 7.162, 12.373], [13.156, 7.325, 14.639], [1.668, 4.439, 12.887], [9.734, 7.126, 14.387], [8.098, 4.497, 13.096], [1.579, 9.652, 12.957], [0.146, 2.753, 14.89], [4.837, 4.522, 13.15]], "held_atoms": [0, 1, 2, 3, 4, 5, 6, 7, 8, 9, 10, 11, 12, 13, 14, 15, 16, 17, 18, 19, 20, 21, 22, 23, 24, 25, 26, 27, 28, 29, 30, 31, 32, 33, 34, 35, 36, 37, 38, 39, 40, 41, 42, 43, 44, 45, 46, 47, 48, 49, 50, 51, 52, 53, 54, 55, 56, 57, 58, 59, 60, 61, 62, 63, 64, 65, 66, 67, 68, 69, 70, 71], "kicked_atoms": [134], "direction_of_the_kick": [0.739, 0.201, 0.643], "moves_of_over_0.2_Å_by_the_end_of_the_trial_at_8.236_eV": {"Zn 107": [0.29, -0.1, 0.14], "Zn 112": [-0.08, -0.11, 0.16], "Zn 122": [0.07, 0.25, 0.02], "F 128": [0.01, 0.15, 0.17], "O 134": [3.39, 0.87, 3.14]}}, "run_times": ["r²SCAN relaxation in VASP (144 atoms): 1,001 s on 32 vCPUs (Intel Xeon).", "single point in VASP (r²SCAN), 8 runs (143 to 144 atoms): 192 to 1,107 s each on 32 vCPUs (AMD EPYC, Intel Xeon).", "single points of a free atom or molecule in VASP, in several spin states (r²SCAN) (1 atoms): 37 s on 16 vCPUs (AMD EPYC).", "a leg of a r²SCAN trajectory in VASP, 19 runs (144 atoms): 3,590 to 6,853 s each on 32 vCPUs (AMD EPYC, Intel Xeon).", "single points in VASP (r²SCAN, r²SCAN+rVV10, PBEsol, RPBE), 2 runs (143 to 144 atoms): 363 to 382 s each on 32 vCPUs (AMD EPYC).", "single points of a free atom or molecule in VASP, in several spin states (r²SCAN, r²SCAN+rVV10, PBEsol, RPBE) (1 atoms): 45 s on 16 vCPUs (AMD EPYC).", "r²SCAN single point in VASP, with Bader's charges by critic2 (144 atoms): 342 s on 32 vCPUs (AMD EPYC).", "single points in VASP (r²SCAN, HSE06), 2 runs (143 to 144 atoms): 1,824 to 2,578 s each on 32 vCPUs (AMD EPYC, Intel Xeon).", "single points of a free atom or molecule in VASP, in several spin states (r²SCAN, HSE06) (1 atoms): 55 s on 16 vCPUs (AMD EPYC)."]}